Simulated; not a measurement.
{"series": "cyclo[CH(O)CH2CH2CHCHCH2CH2CH]* + O* → cyclo[CCH2CH2CH(O)CHCH2CH2CH]* + OH*, on the clean faces of conductors", "what_changes": "the face", "about": "These values are gathered from the members' own records, and the series may have further members that aren't given here. A pair of members is compared in the methods that have both. The methods disagree on it if two put it in opposite orders, each by more than any stated margin, and it's otherwise too close to tell if one is within that margin. Signs are counted likewise. A percentage is null where the mean size is within the margin. Agreement between methods doesn't show that they're right.", "quantities": [{"quantity": "the reaction's energy, in eV", "methods_and_checks": ["Plane-wave PAW DFT. rev-vdW-DF2 made the structures and vibrations, from starts that learned potentials proposed, and r²SCAN+rVV10, optB88-vdW and RPBE are single points on those structures. optB88-vdW is close kin to rev-vdW-DF2, so their agreement shows little, and RPBE has no dispersion, so it binds large fragments too weakly. A star marks what is adsorbed. Each fragment is alone in its cell on a clean face, where a film that grows is crowded and rough. Energies are electronic, with no zero-point energy unless they say so. Against 9 binding energies of H, O and small molecules on Ru, Rh and Ir, derived from measurements, the mean absolute error was 0.33 eV (29% of the mean size) in rev-vdW-DF2, 0.49 (43%) in r²SCAN+rVV10, 0.33 (29%) in optB88-vdW and 0.29 (25%) in RPBE. In rev-vdW-DF2, all of them were too strong. RPBE's error is mostly that of NH₃ and two alkanes, which it binds too weakly or not at all. In rev-vdW-DF2, 7 differences between them of over 0.2 eV (0.61 on average) were 25% off, and 100% had the right sign. So rev-vdW-DF2 missed our pass mark (0.2 eV and 25%, with differences under 50% off and 85% right in sign). Trends between faces are barely tested. No measured case had a halogen, a precursor or a large ligand, or was on Mo or a compound."], "members": [{"member": "Rh(111)", "rev-vdW-DF2": -0.16, "r²SCAN+rVV10": -0.2, "optB88-vdW": -0.02, "RPBE": 0.05}, {"member": "Rh(211)", "rev-vdW-DF2": -0.36, "r²SCAN+rVV10": -0.36, "optB88-vdW": -0.36, "RPBE": -0.35}, {"member": "Ru(0001)", "rev-vdW-DF2": 0.27, "r²SCAN+rVV10": 0.31, "optB88-vdW": 0.29, "RPBE": 0.3}], "agreement": {"margin": 0.05, "all methods but RPBE": {"on_each_member's_sign": {"agree": 2, "disagree": 0, "too_close_to_tell": 1}, "on_each_pair's_order": {"agree": 3, "disagree": 0}}, "all methods": {"on_each_member's_sign": {"agree": 2, "disagree": 0, "too_close_to_tell": 1}, "on_each_pair's_order": {"agree": 3, "disagree": 0}}, "r²SCAN+rVV10 against rev-vdW-DF2": {"on_each_member's_sign": {"agree": 3, "disagree": 0}, "on_each_pair's_order": {"agree": 3, "disagree": 0}, "mean_difference": 0.0, "mean_absolute_difference_as_percent_of_the_mean_size": 10.1, "mean_absolute_difference_in_changes_between_members_as_percent_of_their_mean_size": 12.7}, "optB88-vdW against rev-vdW-DF2": {"on_each_member's_sign": {"agree": 2, "disagree": 0, "too_close_to_tell": 1}, "on_each_pair's_order": {"agree": 3, "disagree": 0}, "mean_difference": 0.0533, "mean_absolute_difference_as_percent_of_the_mean_size": 20.3, "mean_absolute_difference_in_changes_between_members_as_percent_of_their_mean_size": 22.2}, "RPBE against rev-vdW-DF2": {"on_each_member's_sign": {"agree": 2, "disagree": 0, "too_close_to_tell": 1}, "on_each_pair's_order": {"agree": 3, "disagree": 0}, "mean_difference": 0.0833, "mean_absolute_difference_as_percent_of_the_mean_size": 31.6, "mean_absolute_difference_in_changes_between_members_as_percent_of_their_mean_size": 31.7}}}, {"quantity": "the barrier, as the rise from the reactants to the highest of them, the top and the products, in eV", "methods_and_checks": ["Plane-wave PAW DFT. rev-vdW-DF2 made the structures and vibrations, from starts that learned potentials proposed, and r²SCAN+rVV10, optB88-vdW and RPBE are single points on those structures. optB88-vdW is close kin to rev-vdW-DF2, so their agreement shows little, and RPBE has no dispersion, so it binds large fragments too weakly. A star marks what is adsorbed. Each fragment is alone in its cell on a clean face, where a film that grows is crowded and rough. Energies are electronic, with no zero-point energy unless they say so. Against 15 barriers of small molecules on Ru, Rh, Ir and NiAl, derived from measurements (three are those of functionals that match molecular beams, one of them RPBE), the mean absolute error was 0.41 eV (46% of the mean size) in rev-vdW-DF2, 0.50 (55%) in r²SCAN+rVV10, 0.35 (39%) in optB88-vdW and 0.16 (18%) in RPBE. On average rev-vdW-DF2 put the 7 from the gas 0.56 eV (77%) too low, the 5 splittings on the surface 0.29 eV (31%) too low and the 3 recombinations 0.28 eV (22%) too high. In rev-vdW-DF2, 29 differences between them of over 0.2 eV (0.87 on average) were 58% off, and 86% had the right sign. So rev-vdW-DF2 missed our pass mark (0.2 eV and 25%, with differences under 50% off and 85% right in sign). RPBE met it. Trends between faces are barely tested. No measured case had a halogen, a precursor or a large ligand, or was on Mo or a silicide."], "members": [{"member": "Rh(111)", "rev-vdW-DF2": 1.07, "r²SCAN+rVV10": 1.22, "optB88-vdW": 1.16, "RPBE": 1.22}, {"member": "Rh(211)", "rev-vdW-DF2": 1.25, "r²SCAN+rVV10": 1.38, "optB88-vdW": 1.21, "RPBE": 1.41}, {"member": "Ru(0001)", "rev-vdW-DF2": 1.21, "r²SCAN+rVV10": 1.31, "optB88-vdW": 1.25, "RPBE": 1.25}], "agreement": {"margin": 0.05, "all methods but RPBE": {"on_each_member's_sign": {"agree": 3, "disagree": 0}, "on_each_pair's_order": {"agree": 1, "disagree": 0, "too_close_to_tell": 2}}, "all methods": {"on_each_member's_sign": {"agree": 3, "disagree": 0}, "on_each_pair's_order": {"agree": 0, "disagree": 0, "too_close_to_tell": 3}}, "r²SCAN+rVV10 against rev-vdW-DF2": {"on_each_member's_sign": {"agree": 3, "disagree": 0}, "on_each_pair's_order": {"agree": 2, "disagree": 0, "too_close_to_tell": 1}, "mean_difference": 0.127, "mean_absolute_difference_as_percent_of_the_mean_size": 10.8, "mean_absolute_difference_in_changes_between_members_as_percent_of_their_mean_size": 27.8}, "optB88-vdW against rev-vdW-DF2": {"on_each_member's_sign": {"agree": 3, "disagree": 0}, "on_each_pair's_order": {"agree": 1, "disagree": 0, "too_close_to_tell": 2}, "mean_difference": 0.03, "mean_absolute_difference_as_percent_of_the_mean_size": 4.8, "mean_absolute_difference_in_changes_between_members_as_percent_of_their_mean_size": 72.2}, "RPBE against rev-vdW-DF2": {"on_each_member's_sign": {"agree": 3, "disagree": 0}, "on_each_pair's_order": {"agree": 1, "disagree": 0, "too_close_to_tell": 2}, "mean_difference": 0.117, "mean_absolute_difference_as_percent_of_the_mean_size": 9.9, "mean_absolute_difference_in_changes_between_members_as_percent_of_their_mean_size": 66.7}}}]}